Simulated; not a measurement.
{"formula": "VNi6Rh2", "space_group": "C2/m", "property": "electric field gradients and quadrupole couplings", "method": {"name": "r²SCAN", "program": "our DFT code", "known_error": "In our tests on 74 crystals, none a known magnet or with a U, 83 quadrupole couplings lay typically 10% from the measured ones, but small ones can be far off, and in four salts with nearly degenerate d orbitals Fe's Mössbauer splittings were mostly 1.6 to 3 times too large."}, "notes": ["The gradients are for atoms at rest. Vzz is the tensor's principal value of largest size. A coupling is the size of eQVzz/h, for the isotope's tabulated quadrupole moment Q (Stone, IAEA, INDC(NDS)-0833, 2021). A site's number counts its element's sites in the structure's order.", "The gradients are those of the magnetic state, whose order, uneven filling of the orbitals or slight distortion can give a site a gradient or an asymmetry that the structure's symmetry forbids. Where it makes a site's atoms differ, the largest is given. An NQR line leaves out the hyperfine field of that order, which would split it.", "The remaining notes are on the crystal's structure and ground state.", "r²SCAN can give a metal moments that are too large, or that the real one lacks, and can choose the wrong order."], "caution": "Some of these results are doubtful; see the notes after them.", "structure": {"cell": {"a": 8.179, "b": 3.52, "c": 7.679, "beta": 109.74}, "sites": [["V", "2a", 0, 0, 0], ["Ni", "4i", 0.0039, 0, 0.665], ["Ni", "4i", 0.3322, 0, 0.1124], ["Ni", "4i", 0.3398, 0, 0.451], ["Rh", "4i", 0.3373, 0, 0.7779]], "relaxed_in": "r²SCAN", "starting_structure": "a calculated one from the Alexandria database"}, "values": {"sites": {"V": {"Vzz_1e21_V_per_m2": 1.68, "asymmetry": 0.15, "Vzz_axis": "at 83° to its shortest bond (to Rh)", "isotope": "51V", "quadrupole_coupling_size_MHz": 2.12, "highest_NQR_line_MHz": 0.453}, "Ni1": {"Vzz_1e21_V_per_m2": -1.6, "asymmetry": 0.32, "isotope": "61Ni", "quadrupole_coupling_size_MHz": 6.26, "highest_NQR_line_MHz": 3.18}, "Ni2": {"Vzz_1e21_V_per_m2": -1.86, "asymmetry": 0.24, "isotope": "61Ni", "quadrupole_coupling_size_MHz": 7.3, "highest_NQR_line_MHz": 3.68}, "Ni3": {"Vzz_1e21_V_per_m2": 1.02, "asymmetry": 0.53, "isotope": "61Ni", "quadrupole_coupling_size_MHz": 3.99, "highest_NQR_line_MHz": 2.09}, "Rh": {"Vzz_1e21_V_per_m2": -4.1, "asymmetry": 0.09}}}, "ground_state": {"method": "r²SCAN", "program": "our DFT code", "energy_above_hull_meV_per_atom": 55, "magnetic_order": "ferrimagnetic"}, "notes_on_the_results": {"notes": ["By Löwdin's projections, V's d orbitals hold 3.89 electrons, and dxy + dx²−y² − (dxz + dyz)/2 − dz² is −0.02, with z along the axis of Vzz. These counts move charge from anions to cations, so they compare only between sites with like neighbours, and to about 0.03 electron. A positive imbalance makes Vzz more positive, but uneven p orbitals, which aren't counted, often outweigh it.", "The gradient at Ni1, Ni2 and Ni3 is less sure than the known error says. In our repeats of gradients over 0.3 × 10²¹ V/m² that passed our other checks, our DFT code's and VASP's sizes differed by over a quarter at 17 of 48 sites of Ni and 12 of 44 of Ir, against 4% of all others.", "At Ni1, Ni2, Ni3 and Rh, a coarser mesh of k-points may change the gradient by up to a quarter, or by 0.04 × 10²¹ V/m² where it is small."]}, "run_times": {"this_property": ["Our DFT code, r²SCAN single point with electric field gradients, 2 runs (9 atoms, spin-polarised): 1.8 min (1,944 k-points) and 4.2 min (3,888 k-points) on 16 vCPUs (AMD EPYC).", "Our DFT code, r²SCAN single point (9 atoms, 864 k-points, spin-polarised): 96 s on 16 vCPUs (Intel Xeon).", "Together these used 2.0 vCPU-hours."]}}